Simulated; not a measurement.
{"formula": "MgCN2", "space_group": "Pnma", "property": "Bader charges", "method": {"name": "r²SCAN, with Bader's analysis of the density", "program": "our DFT code", "known_error": "In our tests on over 100 crystals, our DFT code's and VASP's mean charges of an element differed by 0.01 e in the median, and by about 0.3 e at most, in perchlorates, where our DFT code's match a calculation with all the electrons."}, "notes": ["A Bader charge is not an oxidation state: in a salt it's usually smaller, and in an alloy it also counts how the atoms share the space.", "Our own script averages the atoms' charges, and gives any maximum of the density on a bond between two like atoms of a non-metal or metalloid to those atoms.", "The remaining notes are on the crystal's structure and ground state.", "The gap in r²SCAN is typically 20 to 30% too narrow, by our tests."], "structure": {"cell": {"a": 10.818, "b": 3.261, "c": 4.791}, "sites": [["Mg", "4c", 0.1282, 0.25, 0.0737], ["C", "4c", 0.3789, 0.25, 0.0761], ["N", "4c", 0.3166, 0.25, 0.8619], ["N", "4c", 0.4349, 0.25, 0.2973]], "relaxed_in": "r²SCAN", "starting_structure": "a guess, made by putting other elements into another crystal's structure, and relaxing or resizing it with learned potentials"}, "values": {"mean_charges_e": {"Mg": 1.75, "C": 1.78, "N": -1.76}, "mean_basin_volumes_Å3": {"Mg": 5.0, "C": 5.5, "N": 15.9}}, "ground_state": {"method": "r²SCAN", "program": "our DFT code", "energy_above_hull_meV_per_atom": 30, "magnetic_order": "none"}, "notes_on_the_results": {"notes": ["The remaining notes are on the crystal's structure and ground state.", "The crystal lies 30 meV per atom above another structure of this formula, one from the Materials Project in space group R-3m."]}, "run_times": {"this_property": ["Our DFT code, r²SCAN single point with Bader charges (16 atoms, 240 k-points): 12 s on 4 vCPUs (AMD EPYC)."]}}